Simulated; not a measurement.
{"step": "Al(Me-amd)(C2H5)* → Al(C2H5)* + Me-amd*", "abbreviations": {"Me-amd": "N,N'-dimethylacetamidinate, C4H9N2"}, "face": "θ-CuAl₂(101)", "about": "Part of a network of reactions for the thermal atomic layer deposition of CuAl2 on itself. The slab was cut from the crystal at rev-vdW-DF2's lattice (a = 6.044, c = 4.870 Å), and is 6.3 Å thick, with its lowest 42% of atoms held and Al and Cu outermost. In rev-vdW-DF2 its surface energy is 20% above that of the lowest face that was tried, (001), at chemical potentials midway between those of the film's equilibria with its two neighbouring solids. In rev-vdW-DF2's tests of this slab with Cl, CO and an adatom, a finer k-mesh than the energies' moved an energy of adsorption by up to 0.03 eV (2.5%), a wider cell (where the site was the same) by 0.01 eV (1.1%), and more held layers by 0.11 eV (10.4%), where the percentages are of those energies' mean size. By rev-vdW-DF2's static energies this ending would take up more Al even at the film's Al-poor limit, so a lone fragment here binds to a face that would probably be partly covered. The film is taken to be this form of the crystal, though it may grow in another, or be amorphous.", "method": "Plane-wave PAW DFT in our DFT code. rev-vdW-DF2 made the structures and vibrations, from starts that learned potentials proposed, and r²SCAN+rVV10, optB88-vdW and RPBE are single points on those structures. optB88-vdW is close kin to rev-vdW-DF2, so their agreement shows little, and RPBE has no dispersion, so it binds large fragments too weakly. A star marks what is adsorbed. Each fragment is alone in its cell on a clean face, where a film that grows is crowded and rough. Energies are electronic, with no zero-point energy unless they say so. The slab is Al48Cu24, with its lowest 30 atoms held, in a cell of 1.41 nm² by 25 Å, with a dipole correction. Its k-mesh is 2×2 shifted for structures and 3×3 shifted for energies, which are extrapolated from a Gaussian smearing of 0.2 eV. Each energy had a search for lower electronic states. rev-vdW-DF2's also tested for a magnet, and the other methods have spin only where it found one. Wavenumbers are with the slab held still, so by the reduced mass the stretch of a bond to one of its atoms is too low, by up to about half where that atom is much the lighter. Reactants and products are each at their lowest found, and apart, from runs that aren't among those timed here. Atoms count as bonded within 1.22 times the sum of their covalent radii plus 0.1 Å, and hollows of different stacking aren't told apart.", "search": "The learned potential PET-MAD began 32 scans, and refined the lowest, which it also tried at 24 other places. Another learned potential climbed from 32 copies of the lowest tops. DFT tried 4 of the lowest paths, and a lower one may exist. Moves between sites and conformers are taken to be faster than the step. One calculator jumped between all these structures, which is the likely cause of any warning on its trajectory's energy.", "known_errors": ["Against 15 barriers of small molecules on Ru, Rh, Ir and NiAl, derived from measurements (three are those of functionals that match molecular beams, one of them RPBE), the mean absolute error was 0.41 eV (46% of the mean size) in rev-vdW-DF2, 0.50 (55%) in r²SCAN+rVV10, 0.35 (39%) in optB88-vdW and 0.16 (18%) in RPBE. On average rev-vdW-DF2 put the 7 from the gas 0.56 eV (77%) too low, the 5 splittings on the surface 0.29 eV (31%) too low and the 3 recombinations 0.28 eV (22%) too high. In rev-vdW-DF2, 29 differences between them of over 0.2 eV (0.87 on average) were 58% off, and 86% had the right sign. So rev-vdW-DF2 missed our pass mark (0.2 eV and 25%, with differences under 50% off and 85% right in sign). RPBE met it. Trends between faces are barely tested. No measured case had a halogen, a precursor or a large ligand, or was on Mo or a silicide.", "In all 26 whole reactions that were checked against tabulated enthalpies (of metal halides, carbonyls and RuO₄), all four methods put the way from the gaseous precursor to the film too far uphill, by a mean 1.6 to 1.9 eV a molecule (47% to 57% of the mean size). Their spread doesn't show this error, and how it's shared among the steps is unknown.", "A random 162 steps were searched again on PET-MAD alone, about three times as hard and from another seed. In rev-vdW-DF2 its top was over 0.1 eV lower (about 14% of a typical barrier) in 24, and that much higher in 11. Only 10 of the lower ones were converged saddles that lead to the products, and those were at most 0.5 eV lower.", "As a test of the program alone, VASP made r²SCAN+rVV10 single points on the same structures for 1099 steps of smaller fragments without spin. Its barriers differed from our DFT code's by a mean 0.004 eV (0.6% of their mean size), and by at most 0.03."], "outcome": "The top is a saddle that was converged on DFT's forces, with a negative curvature along its mode. DFT relaxations from its two sides gave the structures before and after it. Those could stop at 0.05 eV/Å, so either may be a shelf and no true minimum. It's the highest point of a path of several stages, not all of which DFT followed.", "top_above_the_reactants_eV": {"r²SCAN+rVV10": 0.76, "optB88-vdW": 0.72, "RPBE": 0.71}, "reaction_energy_eV": {"rev-vdW-DF2": 0.26, "r²SCAN+rVV10": 0.34, "optB88-vdW": 0.35, "RPBE": 0.09, "range": "0.26 eV, 100% of their mean size (0.09 eV without RPBE)", "signs": "agree"}, "rates": {"about": "By transition-state theory, at kT/h over the highest in free energy of the top and the two sides, with no tunnelling, diffusion or count of equivalent paths. Where two fragments meet, a constant is per site, and is to be multiplied by both coverages. The adsorbate's atoms vibrate harmonically on a rigid slab, with imaginary modes and those under 50 cm⁻¹ raised to that, which understates the entropy of what is loosely bound.", "°C": [200, 300, 400], "forward": {"rev-vdW-DF2_zero_point_change_to_the_top_eV": -0.02, "rev-vdW-DF2_prefactor_over_the_top_at_300_°C_per_s": "2.9e+12", "log10_rate_constant_per_s": {"rev-vdW-DF2": [5.2, 6.5, 7.4], "r²SCAN+rVV10": [4.5, 5.9, 6.9], "optB88-vdW": [4.9, 6.3, 7.2], "RPBE": [5.0, 6.3, 7.3], "range": [0.7, 0.6, 0.5], "range_without_RPBE": [0.7, 0.6, 0.5]}}, "backward": {"rev-vdW-DF2_zero_point_change_to_the_top_eV": -0.03, "rev-vdW-DF2_prefactor_over_the_top_at_300_°C_per_s": "5.9e+12", "log10_rate_constant_per_s": {"rev-vdW-DF2": [8.4, 9.2, 9.8], "r²SCAN+rVV10": [8.6, 9.3, 9.9], "optB88-vdW": [9.0, 9.7, 10.2], "RPBE": [6.4, 7.5, 8.3], "range": [2.6, 2.2, 1.9], "range_without_RPBE": [0.6, 0.5, 0.4]}}}, "in_rev-vdW-DF2": {"apart": {"Al(Me-amd)(C2H5)*": "Al to 1 Al and 1 Cu; N to 1 Al", "Al(C2H5)*": "Al to 5 Al and 1 Cu", "Me-amd*": "N to 1 Al (×2)"}, "along_the_path": {"before": {"eV_against_the_top_on_the_structures_mesh": -0.5, "parting_Al1–N13_Å": 1.96, "bonded": "Al to 2 Al and 1 Cu; N to 1 Al"}, "top": {"eV_against_the_top_on_the_structures_mesh": 0.0, "parting_Al1–N13_Å": 2.76, "bonded": "Al to 3 Al and 1 Cu; N to 1 Al (×2); C to 1 Al"}, "after": {"eV_against_the_top_on_the_structures_mesh": -0.4, "parting_Al1–N13_Å": 5.2, "bonded": "Al to 5 Al and 1 Cu; N to 1 Al; C to 1 Al; N to 1 Al and 1 Cu"}}, "at_the_top": {"bonds_to_the_slab_Å": {"Al1–Cu(s)": [2.32], "Al1–Al(s)": [2.75, 2.95, 3.05], "N13–Al(s)": [2.04], "C14–Al(s)": [2.44], "N19–Al(s)": [1.99]}, "own_bonds_Å": {"Al1–C2": 1.98, "C2–C5": 1.54, "C9–N13": 1.45, "N13–C14": 1.34, "C14–C15": 1.5, "C14–N19": 1.33, "N19–C20": 1.45}, "bader_charge_e": -0.3, "bader_charges_e": {"Al1": 1.35, "C2": -0.66, "C5": 0.03, "C9": 0.33, "N13": -1.37, "C14": 0.97, "C15": 0.01, "N19": -1.36, "C20": 0.34}, "work_function_eV": {"clean": 4.6, "with_it": 3.55}, "d_band_centre_of_the_bonded_atoms_when_clean_eV": -3.3, "largest_move_of_a_slab_atom_Å": 0.39, "wavenumbers_cm-1": "87i 48 49 62 69 81 107 115 119 128 139 168 172 193 209 212 222 262 276 318 338 541 556 581 584 598 786 897 928 932 974 1005 1045 1084 1090 1110 1132 1157 1202 1211 1345 1363 1365 1387 1390 1411 1413 1421 1426 1432 1437 1444 1451 1465 1498 2886 2902 2908 2913 2950 2957 2964 2965 2972 2984 2985 2986 3000 3064", "structure_Å": "Al1 0.00 0.00 1.54; C2 0.17 0.71 3.38; H3 1.21 0.63 3.72; H4 -0.43 0.05 4.04; C5 -0.33 2.16 3.51; H6 -1.38 2.27 3.18; H7 0.27 2.84 2.88; H8 -0.26 2.52 4.55; C9 3.02 -1.13 2.44; H10 4.02 -1.56 2.21; H11 2.92 -1.03 3.54; H12 3.00 -0.12 2.01; N13 1.95 -1.92 1.87; C14 1.57 -3.07 2.48; C15 1.96 -3.44 3.87; H16 1.66 -2.66 4.59; H17 1.51 -4.39 4.18; H18 3.06 -3.53 3.94; N19 0.84 -3.82 1.66; C20 0.05 -4.94 2.14; H21 0.68 -5.76 2.51; H22 -0.65 -4.63 2.93; H23 -0.54 -5.33 1.31; Al(s) 1.22 0.62 -0.84; Cu(s) -0.89 -1.03 -0.34; Al(s) -2.25 1.08 -0.02; Al(s) 1.02 -2.52 0.17"}}, "run_times": ["a search for a fragment's poses with the learned potential PET-MAD (95 atoms): 1,093 s on 16 vCPUs (AMD EPYC).", "a search for a step's saddles with the learned potential PET-MAD (95 atoms): 1,926 s on 16 vCPUs (AMD EPYC).", "rev-vdW-DF2 search for a saddle and its ends in our DFT code, with the learned potential PET-MAD choosing the steps, 2 runs (95 atoms): 1,004 to 1,017 s each on 16 vCPUs (AMD EPYC, Intel Xeon).", "rev-vdW-DF2 relaxation of a slab in our DFT code (72 atoms): 53 s on 16 vCPUs (Intel Xeon).", "rev-vdW-DF2 single point on a slab in our DFT code, with a search for lower electronic states, 3 runs (72 to 95 atoms): 18 to 356 s each on 16 vCPUs (AMD EPYC, Intel Xeon).", "r²SCAN+rVV10 single point on a slab in our DFT code, with a search for lower electronic states, 2 runs (72 to 95 atoms): 203 to 322 s each on 16 vCPUs (Intel Xeon).", "optB88-vdW single point on a slab in our DFT code, with a search for lower electronic states, 2 runs (72 to 95 atoms): 32 to 99 s each on 16 vCPUs (Intel Xeon).", "RPBE single point on a slab in our DFT code, with a search for lower electronic states, 2 runs (72 to 95 atoms): 27 to 80 s each on 16 vCPUs (AMD EPYC, Intel Xeon).", "searches for saddles and their ends with a learned potential, and not DFT (95 atoms): 35 s on one shared H100.", "rev-vdW-DF2 force constants of an adsorbate by finite differences in our DFT code, 4 runs (95 atoms): 516 to 1,679 s each on 16 vCPUs (AMD EPYC, Intel Xeon)."]}